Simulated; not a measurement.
{"formula": "Cu3NbSe4", "space_group": "P-43m", "property": "spin–orbit splittings at the band edges", "method": {"name": "r²SCAN with spin–orbit coupling", "program": "dft", "known_error": "In our tests on 11 semiconductors with no atom heavier than tellurium, r²SCAN's split-off energies were typically 5% under the measured ones (in Carrier and Wei, arXiv:cond-mat/0403409), while its gaps are usually too narrow, and its spin splittings have had only one test against measurement (Sakano et al., arXiv:1205.3005)."}, "notes": ["The bands, and so the gap, were made self-consistent with spin–orbit coupling, with no atom moved.", "Coordinates of k are in the reciprocal axes of the conventional cell.", "The remaining notes are on the crystal's structure and ground state.", "r²SCAN puts Cu's and Ag's filled d levels too high, so such a compound's gap is typically 0.6 to 1.1 eV too narrow, and can close."], "values": {"r²SCAN_gap_without_the_coupling_eV": 1.54, "r²SCAN_gap_with_the_coupling_eV": 1.52, "valence_top_at": "near k = (0.5, 0.5, 0.49)", "conduction_bottom_at": "near k = (0.5, 0.01, 0)", "valence_split_off_energy_eV": 0.052, "valence_spin_splitting_meV": 0, "conduction_spin_splitting_meV": 1, "conduction_spin_splitting_coefficient_α_eV_Å": 0.06}, "measured": ["The measured band gap is 2.14 eV, an indirect gap, at an unstated temperature, by optical absorption, taken here to be of the form with space group P-43m (Grima-Gallardo et al., Journal of Alloys and Compounds, 2016).", "A measured gap includes the effects of vibrations and of spin–orbit coupling, which usually narrow it, and an optical one is lower again by the exciton's binding. Where the gap is indirect, a value that isn't said to be direct or indirect may be the lowest direct gap.", "Measured: band gap 2.17 eV (powder, diffuse reflectance edge).", "Measured: band gap 2.13 eV (optical)."], "structure": {"cell": {"a": 5.663}, "sites": [["Cu", "3c", 0, 0.5, 0.5], ["Nb", "1b", 0.5, 0.5, 0.5], ["Se", "4e", 0.2505, 0.2505, 0.2505]], "relaxed_in": "r²SCAN", "starting_structure": "a calculated one from the Materials Project"}, "ground_state": {"method": "r²SCAN", "program": "dft", "energy_above_hull_meV_per_atom": 0, "magnetic_order": "none"}, "notes_on_the_results": {"notes": ["Without the coupling, the valence edge at R is a threefold level. With it, the edge there is fourfold, counting spins, and a twofold level lies 52 meV lower, which is the split-off energy.", "Without the coupling, the conduction edge isn't a threefold level that lies clear of the other bands, so it gets no split-off energy.", "Spins at the valence edge: the band's two branches lie within 1 meV of each other. At R the level is fourfold, or nearly, so no one Rashba coefficient describes it.", "Spins at the conduction edge: the band's two branches lie within 1 meV of each other. Near X they part by 2αk, with a linear coefficient α of 0.06 eV Å across [1 0 0] and next to nothing along it. The spins turn the opposite way to k as k goes round the point, in Dresselhaus's pattern. Their component along any one axis makes up at most 50% of their squared length, with each direction of k weighted by its splitting squared. The points that are equivalent to it, or nearly, have other axes, and over them all the share is 33%."]}, "run_times": {"this_property": ["r²SCAN+SOC single point with band energies (8 atoms, 54 k-points, with a search for the band edges): 1.8 min on 16 vCPUs (Intel Xeon)."]}}